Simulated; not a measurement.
{"formula": "CH3KN2O", "space_group": "Pbca", "property": "relaxed structure and formation energy", "method": {"name": "r²SCAN+rVV10", "program": "dft", "known_error": "On molecular and organic crystals with hydrogen in our tests, none with a Hubbard U, it put 14 formation energies 0.1 eV per atom below their measured enthalpies, and made volumes 5% too small, on average. Its competing phases and elements may have used one too. Put on one zero, their energies agreed within 0.13 meV per atom in nine of ten, but about one magnetic run in fifty ended in another state."}, "notes": ["A learned potential took the relaxation's first steps, and DFT finished it. No distortion of lower symmetry was looked for, except any that an order of spins or orbitals brings, so the crystal may be unstable against one.", "The hull is built from a list of measured and predicted phases of these elements, in the same method. Most of those were relaxed by a learned potential and then loosely by DFT, which in a few left the potential's cell as it was.", "The formation energy leaves out zero-point energy, which matters with so much hydrogen, and in our tests those of compounds rich in N–H bonds lay 0.06 to 0.19 eV per atom below their measured enthalpies.", "The groups are judged by their atoms' distances, and leave out bonds to metals.", "A label such as N1 counts that element's sites, in the structure's order.", "The formation energy is relative to bcc K, graphite, O₂ molecules, N₂ molecules and H₂ molecules.", "Our list of phases has no other structure of this formula, so none was compared.", "The gap in r²SCAN+rVV10 is typically 20 to 30% too narrow, by our tests."], "structure": {"cell": {"a": 7, "b": 7.096, "c": 13.443}, "sites": [["K", "8c", 0.1036, 0.046, 0.1913], ["C", "8c", 0.1157, 0.2124, 0.4042], ["O", "8c", 0.0365, 0.6237, 0.1229], ["N", "8c", 0.155, 0.2089, 0.5054], ["N", "8c", 0.2206, 0.1928, 0.8401], ["H", "8c", 0.108, 0.0918, 0.5422], ["H", "8c", 0.167, 0.6328, 0.8763], ["H", "8c", 0.2156, 0.7417, 0.0279]], "relaxed_in": "r²SCAN+rVV10", "before_relaxation": {"source": "a calculated one from the Materials Project", "space_group": "Pbca", "cell": {"a": 7.273, "b": 7.585, "c": 13.717}, "sites": [["K", "8c", 0.1112, 0.0491, 0.1969], ["C", "8c", 0.1008, 0.2158, 0.4029], ["O", "8c", 0.044, 0.6263, 0.1228], ["N", "8c", 0.1437, 0.2119, 0.5023], ["N", "8c", 0.1978, 0.1893, 0.8397], ["H", "8c", 0.103, 0.1001, 0.5383], ["H", "8c", 0.193, 0.6337, 0.8753], ["H", "8c", 0.228, 0.7454, 0.0216]]}}, "values": {"formation_energy_eV_per_atom": -0.74, "energy_above_hull_meV_per_atom": 31, "cohesive_energy_eV_per_atom": 4.25, "band_gap_eV": 5.03, "gap_is_direct": true, "least_direct_gap_eV": 5.03, "density_g_per_cm3": 1.95, "volume_Å3_per_atom": 10.43, "magnetic_order": "none", "covalent_groups_of_non_metals_per_formula_unit": {"CH3N2O": 1}, "dimensions_of_bonding": 3, "is_polar": false, "nearest_neighbours_Å": {"N–H": 1.02, "C–O": 1.29, "K–O": 2.74}, "neighbours": {"K": "3 O (2 at 2.74 and 1 at 3.17 Å), 6 N at 2.85 to 3.52 Å and 2 C at 3.10 Å [1 more N at 4.00 Å]", "C": "1 O at 1.29 Å, 2 N at 1.32 and 1.39 Å and 2 K at 3.10 Å", "O": "1 C at 1.29 Å and 3 K (2 at 2.74 and 1 at 3.17 Å)", "N1": "2 H at 1.02 Å (115° apart), 1 C at 1.39 Å and 2 K at 3.07 and 3.52 Å", "N2": "1 H at 1.02 Å, 1 C at 1.32 Å and 4 K (3 at 2.85 to 2.90 and 1 at 3.29 Å)", "H1 and H3": "1 N at 1.02 Å, facing 1 O at 1.94 to 1.98 Å (N–H···O 155 to 174°)", "H2": "1 N at 1.02 Å, facing 1 O at 2.31 Å (N–H···O 144°)"}, "shortest_distances_of_other_pairs_Å": {"K–K": 3.84}, "lowest_mixture_of_other_formulas": [{"formula": "NH3", "space_group": "P2_13", "share_of_atoms": 0.5, "formation_energy_eV_per_atom": -0.365, "structure_is_from": "the Materials Project"}, {"formula": "KCON", "space_group": "R-3c", "share_of_atoms": 0.5, "formation_energy_eV_per_atom": -1.178, "structure_is_from": "our own calculations"}], "energy_above_that_mixture_meV_per_atom": 31}, "notes_on_the_results": {"notes": ["The relaxed crystal is itself among the listed phases, one from the Materials Project, and the Materials Project or the COD lists a sample in its space group.", "No moments survive from a start with parallel spins.", "The band gap is direct, at Γ. The valence bands are as high at the zone-boundary point k = (0, 0, 0.5), to within 0.01 eV. Here k is in the reciprocal axes of the conventional cell."]}, "run_times": {"relaxation_and_ground_state": ["The learned potential PET-MAD, first guess at the structure, which DFT may not use (64 atoms): 19 s on 4 vCPUs (AMD EPYC).", "r²SCAN+rVV10 single point, 2 runs (64 atoms): 15 s (18 k-points, spin-polarised) and 22 s (64 k-points) on 16 vCPUs (AMD EPYC).", "r²SCAN+rVV10 relaxation (64 atoms, 18 k-points, 10 steps): 32 s on 16 vCPUs (AMD EPYC).", "r²SCAN+rVV10 single point with band energies, 2 runs (64 atoms, 18 k-points): 14 s (bands at 8 k-points) and 19 s (bands at 36 k-points) on 16 vCPUs (AMD EPYC).", "Together these used 28 vCPU-minutes."]}}